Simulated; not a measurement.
{"formula": "NbVIr2", "space_group": "P4/mmm", "property": "magnetocrystalline anisotropy and orbital moments", "method": {"name": "r²SCAN with spin–orbit coupling, in the projected form, by second variation, summed by tetrahedra", "program": "dft", "known_error": "On 20 ferromagnetic metals in our tests, given their measured structures and orders, it had the measured easy direction for 16 and the anisotropy constant within a factor of two for 10, but another order can reverse its sign. r²SCAN has no unique form for spins that can tilt. On 60 random magnets with small cells, in the DFT code but with smearing, older PAW data and coarser k-meshes, the spin–orbit part in its multicollinear form, which we trust less, differed from the projected form's by a median of 21%, and had the other sign for 6. In the projected form, second variation came within 10% of self-consistent runs for 56 of the 58 of those that had both."}, "notes": ["With so heavy an element, second variation can be a third off a self-consistent result.", "The anisotropy is for 0 K, and includes the dipolar energy. We haven't tested the orbital moments against measurements.", "The remaining notes are on the crystal's structure and ground state.", "r²SCAN can give a metal moments that are too large, or that the real one lacks, and can choose the wrong order."], "caution": "The crystal's structure or ground state is in some doubt; see the notes after the results.", "structure": {"cell": {"a": 3.988, "c": 3.753}, "sites": [["Nb", "1a", 0, 0, 0], ["V", "1c", 0.5, 0.5, 0], ["Ir", "2e", 0, 0.5, 0.5]], "relaxed_in": "r²SCAN", "starting_structure": "a calculated one from the Alexandria database"}, "values": {"anisotropy_constant_MJ_per_m3": 0.11, "anisotropy_energy_meV_per_magnetic_atom": 0.041, "easy_axis": "c", "hard_axis": "a", "direction_is_clear_of_the_k_point_error": true, "orbital_moments_μB": {"spins along c": {"V": 0.021}, "spins along b": {"V": 0.009}}}, "ground_state": {"method": "r²SCAN", "program": "dft", "energy_above_hull_meV_per_atom": 30, "magnetic_order": "antiferromagnetic"}, "notes_on_the_results": {"notes": ["In the calculated order, spins are opposed in all of the V–V pairs at 3.75 Å and in half at 3.99 Å. The real crystal's pattern can be another.", "Spin–orbit coupling is added to the collinear state by second variation. In r²SCAN the spin moments within atomic spheres are V ±1.36 μB.", "The easiest direction is c. Spins along b cost 0.041 meV per magnetic atom more, and along a, the hardest, 0.513. The barrier between the first two is K = 0.109 MJ/m³, to within about 0.030 from the k-points and how they are summed. The order has less symmetry than the crystal, and this is for the domain whose spins are reversed by the shortest step along b and kept by that along a.", "In meV per magnetic atom, the energy along b less that along c is made of +0.0375 from spin–orbit coupling in second variation with smearing, +0.0060 from removing the smearing and −0.0028 from the dipolar fields between the atoms (without a sample's shape). Half the change in each element's spin–orbit energy is Nb −0.0339, V +0.0246, Ir +0.1036. That splits what two elements cause together equally between them, and would add up to the first part if second order were exact. Here the shares add up to +0.0942, which is far from it, so they are at best a rough guide to which element causes the anisotropy.", "Orbital moments are means over a site's atoms, projected on orthogonalised (Löwdin) atomic orbitals, in second variation, and positive where parallel to the atom's spin.", "The dipolar part is summed over the spin density of the run without spin–orbit coupling. It leaves out each atom's field on itself, taking an atom to be all the points that lie nearest to it.", "In its projected form, r²SCAN sees the spin density only along the direction that is being tested, so a tilt of the spins away from that direction has no exchange field.", "The finest k-mesh has 11,907 points. The directions' energies are summed on it by tetrahedra, which have no smearing but converge more slowly with the k-mesh. The density, the spin and orbital moments and the elements' shares have a Gaussian smearing of 0.1 eV. The PAW data and the cutoff, of 627 eV, are the defaults of the DFT code.", "The remaining notes are on the crystal's structure and ground state.", "In its magnetic order, a distortion strains the crystal by up to 0.4%, which is averaged out in the structure that is given."]}, "run_times": {"this_property": ["r²SCAN single point (8 atoms, 441 k-points, spin-polarised): 41 s on 4 vCPUs (Intel Xeon).", "NumPy and SciPy, dipolar sum over the spin density: 6 s on 4 vCPUs (Intel Xeon).", "r²SCAN single point with force-theorem magnetic anisotropy, continued from the converged state, 2 runs (8 atoms, 441 k-points, spin-polarised): 6.5 min (3,528-point k-mesh for the non-self-consistent bands) and 17 min (11,907-point k-mesh for the non-self-consistent bands) on 4 vCPUs (Intel Xeon).", "Together these used 99 vCPU-minutes."]}}